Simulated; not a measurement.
{"formula": "TiFeRhPt", "space_group": "I-4m2", "property": "magnetocrystalline anisotropy and orbital moments", "method": {"name": "r²SCAN with spin–orbit coupling, in the projected form, by second variation, summed by tetrahedra", "program": "dft", "known_error": "On 20 ferromagnetic metals in our tests, given their measured structures and orders, it had the measured easy direction for 16 and the anisotropy constant within a factor of two for 10, but another order can reverse its sign. r²SCAN has no unique form for spins that can tilt. On 60 random magnets with small cells, in the DFT code but with smearing, older PAW data and coarser k-meshes, the spin–orbit part in its multicollinear form, which we trust less, differed from the projected form's by a median of 21%, and had the other sign for 6. In the projected form, second variation came within 10% of self-consistent runs for 56 of the 58 of those that had both."}, "notes": ["The anisotropy is for 0 K, and includes the dipolar energy. We haven't tested the orbital moments against measurements.", "The remaining notes are on the crystal's structure and ground state.", "r²SCAN puts the magnetic metals Cr, Fe and Co too low in energy beside many of their compounds, so one that has been made can seem unstable, most of all where that element is among its competing phases.", "r²SCAN can give a metal moments that are too large, or that the real one lacks, and can choose the wrong order."], "caution": "Some of these results are doubtful; see the notes after them.", "values": {"anisotropy_constant_MJ_per_m3": -0.081, "anisotropy_energy_meV_per_magnetic_atom": -0.029, "easy_plane_at_right_angles_to": "c", "direction_is_clear_of_the_k_point_error": false, "spin_magnetisation_T": 0.63, "orbital_moments_μB": {"spins along c": {"Ti": -0.004, "Fe": 0.06, "Rh": 0.013, "Pt": 0.036}, "spins along a": {"Ti": -0.014, "Fe": 0.057, "Rh": 0.02, "Pt": 0.036}}}, "structure": {"cell": {"a": 3.944, "c": 7.293}, "sites": [["Ti", "2a", 0, 0, 0], ["Fe", "2b", 0, 0, 0.5], ["Rh", "2c", 0, 0.5, 0.25], ["Pt", "2d", 0, 0.5, 0.75]], "relaxed_in": "r²SCAN", "starting_structure": "a calculated one from the Alexandria database"}, "ground_state": {"method": "r²SCAN", "program": "dft", "energy_above_hull_meV_per_atom": 32, "magnetic_order": "ferromagnetic"}, "notes_on_the_results": {"notes": ["Spin–orbit coupling is added to the collinear state by second variation. In r²SCAN the spin moments within atomic spheres are Ti −0.34, Fe 3.13, Rh 0.34, Pt 0.16 μB. The magnetic atoms are taken to be those of Fe.", "The spins come out lying in the plane at right angles to c. Along c they cost 0.0288 meV per magnetic atom more, so K = −0.081 MJ/m³, to within about 0.110 from the k-points and how they are summed. K is too near its error, so which direction is easier isn't settled.", "In meV per magnetic atom, the energy along a less that along c is made of +0.001 from spin–orbit coupling in second variation with smearing, −0.044 from removing the smearing and +0.014 from the dipolar fields between the atoms (without a sample's shape). Half the change in each element's spin–orbit energy is Ti −0.012, Fe +0.162, Rh −0.089, Pt −0.135. That splits what two elements cause together equally between them, and would add up to the first part if second order were exact. Here the shares add up to −0.074, which is far from it, so they are at best a rough guide to which element causes the anisotropy.", "Orbital moments are means over a site's atoms, projected on orthogonalised (Löwdin) atomic orbitals, in second variation, and positive where parallel to the atom's spin.", "The anisotropy field 2|K|/M would be 0.325 T, but no field, magnetic hardness or energy product is given as a value, since K's sign isn't settled.", "The elements' parts nearly cancel, so second variation may be far off a self-consistent result.", "The dipolar part is summed over the spin density of the run without spin–orbit coupling. It leaves out each atom's field on itself, taking an atom to be all the points that lie nearest to it. With touching spheres as the atoms, it would be +0.016 meV per magnetic atom, in place of +0.014.", "In its projected form, r²SCAN sees the spin density only along the direction that is being tested, so a tilt of the spins away from that direction has no exchange field.", "By the DFT code's own check, second variation's spin–orbit part may be off even in sign, through terms of higher order in the coupling or too coarse a k-mesh.", "The finest k-mesh has 23,328 points. The directions' energies are summed on it by tetrahedra, which have no smearing but converge more slowly with the k-mesh. The density, the spin and orbital moments and the elements' shares have a Gaussian smearing of 0.1 eV. The PAW data and the cutoff, of 627 eV, are the defaults of the DFT code."]}, "run_times": {"this_property": ["r²SCAN single point (4 atoms, 864 k-points, spin-polarised): 12 s on 4 vCPUs (AMD EPYC).", "NumPy and SciPy, dipolar sum over the spin density: 1 s on 4 vCPUs (AMD EPYC).", "r²SCAN single point with force-theorem magnetic anisotropy, continued from the converged state, 2 runs (4 atoms, 864 k-points, spin-polarised): 98 s (6,912-point k-mesh for the non-self-consistent bands) and 3.6 min (23,328-point k-mesh for the non-self-consistent bands) on 4 vCPUs (AMD EPYC).", "Together these used 22 vCPU-minutes."]}}